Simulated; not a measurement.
{"title": "Next cycle's ligand exchange, on α-cristobalite SiO₂(101) with 4.9 single silanols per nm²: first InMe₃ binds at O–H and loses Me as CH₄; then H₂O replaces the grafted group's Me with OH, releasing CH₄ (twice); and in this step AlMe₃ monomer binds at the grafted group's O–H and loses Me as CH₄", "sort": "next cycle's ligand exchange", "process": "Steps of this sort occur in a precursor's half-cycle of atomic layer deposition. These molecules and this surface are one of many combinations that were calculated for comparison, and need not be a working process.", "equation": "In–O–H* + AlMe₃ → In–O–AlMe₂* + CH₄", "notation": "A star marks what is bound to the surface. The atoms before a grafted atom count the surface's hydrogens that its ligands have taken, and it may be bonded to more. Me is methyl. AlMe₃ arrives as a monomer. Such compounds can form dimers or chains, and the energies leave out what it takes to part those.", "surface": "α-cristobalite SiO₂(101) with 4.9 single silanols per nm², carrying the product of O–H* + InMe₃ → O–InMe₂* + CH₄, and then of O–InMe₂* + H₂O → O–InMe(OH)* + CH₄, and then of O–InMe(OH)* + H₂O → O–In(OH)₂* + CH₄. Its In atom is bonded to one O and one OH of the face's own", "molecules": ["InMe₃, trimethylindium (TMIn)", "H₂O, water", "AlMe₃, trimethylaluminium (TMA)", "CH₄, methane"], "series": [{"series": "on α-cristobalite SiO₂(101) with 4.9 single silanols per nm²: first InMe₃ binds at O–H and loses Me as CH₄; then H₂O replaces the grafted group's Me with OH, releasing CH₄ (twice); and in this step MMe₃ binds at the grafted group's O–H and loses Me as CH₄", "what_changes": "the central atom M", "here": "Al (monomer)"}, {"series": "on α-cristobalite SiO₂(101) with 4.9 single silanols per nm², at a grafted M–OH: AlMe₃ monomer binds at O–H and loses Me as CH₄", "what_changes": "the hydroxide or amide that is grafted beneath", "here": "In(OH)₂"}], "method": {"slab": "The slab was cut from the bulk crystal, with two sheets of tetrahedra. Its lowest layers are held at the bulk's places, and their cut bonds are capped with H. Its top was annealed with the learned potential PET-MAD-S 1.6, and r²SCAN+rVV10 then chose among several forms. The cell has r²SCAN+rVV10's own lattice constants. For this record DFT relaxed all but the 40 held atoms of the slab's 116 (InSi₃₂H₁₇O₆₆), in a periodic cell of 12.86 by 12.86 Å at 99° (1.63 nm²) that is 27.5 Å high. Any DFT that went into making the slab beforehand, as for its lattice constants, was done in our DFT code, another plane-wave PAW code.", "dft": "Plane-wave PAW DFT in VASP 6.6.1, with a cutoff of 500 eV, the Γ point alone, Gaussian smearing of 0.01 eV and a dipole correction. Each gas is one molecule in a box, at the same cutoff. The PAW datasets are VASP's Al, C_GW_new, H_GW, In_d, O_GW_new and Si, whose projectors are applied in real space on slabs. Structures were converged on r²SCAN+rVV10's own forces, to 0.03 eV/Å unless a doubt says otherwise, by our optimiser, in which a learned potential only chooses the next point. Each energy is then a single point from a fresh start, with its total moment held at a whole number. Where a closed shell on a slab had orbitals that polarise easily, or a narrow gap, a start with opposed moments was tried too, and a triplet if that won, if the gap was narrow or, in r²SCAN+rVV10, if one atom had filled and empty levels close together. A molecule with a small gap was tried at other total moments. Other methods began from r²SCAN+rVV10's moments, and on a slab kept an open shell's total. The lowest state is given, and that search can miss a lower one. The values in HSE06-D3(BJ), rev-vdW-DF2 and RPBE are such single points on r²SCAN+rVV10's structures, and not those methods' own minima or saddles. RPBE has no dispersion term, so can put a state that dispersion binds, as it does a large adsorbed molecule, far too high. Short launches in RPBE start each run, seed its spins, and print the charges of r²SCAN+rVV10's orbitals, which they then hold still. Their energies and forces, of which VASP can warn, aren't used.", "search": "Paths were searched with the potential PET-MAD (PET-MAD-S 1.6, learned from r²SCAN without spin), with D3(BJ) added. From 4 choices of reacting atoms it relaxed 315 poses with the bonds half made, tried to climb from 35 of them to saddles, and drove the bonds from 20 other starts, and found 35 paths, repeats included. A second learned potential made 184 further searches for saddles and relaxed 200 poses of the adsorbed gas. The path that is given began as the second potential's proposal. 6 of the lowest paths were then tried in DFT. The record gives one that runs downhill from the gas if there is one, and otherwise the lowest, preferring those without side reactions. Each saddle has a negative curvature in DFT, and was followed down on both sides. A lower path, or another reaction altogether, may exist. Any barrier between the gas and the path's start wasn't searched for in DFT.", "clusters": "A value “on a cluster” is the slab's in HSE06-D3(BJ), plus the named method's less HSE06-D3(BJ)'s on C3H20AlInO5Si2, which is cut from each structure around the reacting atoms, with H on its 7 cut bonds. A gas is its own cluster. Those runs are PySCF's, all-electron and scalar-relativistic (X2C), with density fitting and no counterpoise correction. The functionals are in x2c-TZVPPall with added diffuse functions, and the VV10 and rVV10 terms are evaluated on densities that were converged without them. Whatever the cluster leaves out, such as most of a molecule's binding by dispersion, stays the hybrid's. As a test of the cut, the change from r²SCAN+rVV10 to HSE06-D3(BJ) in the barrier differs by 0.01 eV between cluster and slab, or 0% of that value. In six other cases, ωB97M-V's values on a cluster lay a mean 0.07 eV (6%) from its values on the whole slab in our DFT code, mostly binding more, and 0.19 eV (25%) for one adsorption.", "zero_point_terms": "They are harmonic, from the vibrations of 16 atoms at and around the reacting bonds, with all the others held. Each is for r²SCAN+rVV10's own states, and needn't suit a method whose value is between others. DFT's are from central differences of 0.03 Å, which soften the turning of an X–H, so that a free H₂'s or HF's reads up to about 200i cm⁻¹. "}, "known_errors": ["This sort of step missed our check against measurements. Against 4 measured apparent activation energies, of silanes with silica's OH and of water with Al–CH₃, with zero-point terms added, r²SCAN+rVV10 was off by 0.27 eV on average (31% of their mean size), and too low in 2. On the same structures the error was 0.26 eV (30%) in HSE06-D3(BJ), 0.28 eV (33%) in rev-vdW-DF2, 0.48 eV (56%) in RPBE. Of 5 differences over 0.3 eV between those cases, r²SCAN+rVV10 had the right sign in 3, and was off by 0.45 eV (55%) on average. One reference was measured in supercritical CO₂, and one is our slope through two measured rates. No barrier of a metal precursor, or on a nitride, was checked. As a rough test of energies, one molecule's ligand exchanges in r²SCAN+rVV10 released this share of a whole cycle's measured heat, which includes the film's condensation: 72% for Al₂O₃. These checks, and any counts of repeated searches, are from calculations in our DFT code, another code. On our DFT code's structures for 81 cases, VASP's barriers and energies differed from that code's by a mean 0.016 eV in r²SCAN+rVV10 (1.4% of their mean size), by 0.009 eV or less in HSE06-D3(BJ) and RPBE (under 1%), and by 0.031 eV in rev-vdW-DF2 (3%). In the 38 quickest of 64 cases that were repeated whole, r²SCAN+rVV10's values differed by a median 0.013 eV (1%). But three of those searches ended with another path or site, and had values up to fourfold, or 1.5 eV, apart.", "In 97 random steps of this kind, searched with one potential, a second search with twice the tries found a path more than 0.1 eV lower, or one with no barrier, in 16, where barriers averaged 0.9 eV. Three slower ones hadn't ended, and neither search can find a mechanism that wasn't among its routes.", "In our DFT code, a finer k-mesh moved barriers and reaction energies by under 0.01 eV on average (under 1%), and by 0.17 eV at most.", "Energies are electronic ones, extrapolated to no smearing, with no zero-point, thermal or entropy terms and no spin–orbit coupling. They hold for this slab and coverage, and the slab's size wasn't varied for this case."], "doubts": ["Some of these results are doubtful; see the notes after them."], "reacting_bonds": {"site_and_mechanism": "at an OH bonded to one In, with that group's own hydrogen", "bonds_to_form": ["H113–C118", "Al117–O111"], "bonds_to_break": ["O111–H113", "Al117–C118"]}, "outcome": "Two saddles were found on the path.", "values": [{"quantity": "barrier", "definition": "The energy of saddle 2 less that of intermediate 2. It's the path's largest rise from a minimum to a later saddle.", "eV": {"r²SCAN+rVV10": 1.87, "HSE06-D3(BJ)": 2.02, "rev-vdW-DF2": 1.91, "RPBE": 1.96, "ωB97M-V on a cluster": 2.06}, "agreement": "The slab's 3 methods with dispersion span 0.15 eV, or 8% of r²SCAN+rVV10's value.", "zero_point_term_to_add_eV": {"r²SCAN+rVV10": -0.15}}, {"quantity": "saddle's energy from the gas", "definition": "The energy of saddle 2 less that of the reactants apart. It's negative where the saddle lies below the gas's level.", "eV": {"r²SCAN+rVV10": -1.28, "HSE06-D3(BJ)": -1.12, "rev-vdW-DF2": -1.08, "RPBE": -0.28, "ωB97M-V on a cluster": -1.1}, "agreement": "The slab's 3 methods with dispersion agree on the sign, and span 0.20 eV, or 16% of r²SCAN+rVV10's value. RPBE, without dispersion, has the same sign as r²SCAN+rVV10.", "zero_point_term_to_add_eV": {"r²SCAN+rVV10": -0.02}}, {"quantity": "reverse barrier, out of an earlier well", "definition": "The energy of saddle 1 less that of intermediate 2. It's the largest such rise on the way back from the path's end. In RPBE, another of the path's saddles or minima gives a larger value, which is the one given. Intermediate 2 comes before the step's own change is complete, and from the path's end back to it the largest rise is only 1.21 eV in r²SCAN+rVV10.", "eV": {"r²SCAN+rVV10": 1.44, "HSE06-D3(BJ)": 1.46, "rev-vdW-DF2": 1.4, "RPBE": 1.26, "ωB97M-V on a cluster": 1.42}, "agreement": "The slab's 3 methods with dispersion span 0.06 eV, or 4% of r²SCAN+rVV10's value.", "zero_point_term_to_add_eV": {"r²SCAN+rVV10": -0.04}}, {"quantity": "adsorption energy", "definition": "The energy of the adsorbed complex less that of the reactants apart. It's negative where the gas binds, before it reacts. Only places near the reacting sites were searched.", "eV": {"r²SCAN+rVV10": -1.93, "HSE06-D3(BJ)": -1.84, "rev-vdW-DF2": -1.7, "RPBE": -1.04, "ωB97M-V on a cluster": -1.87}, "agreement": "The slab's 3 methods with dispersion agree on the sign, and span 0.23 eV, or 12% of r²SCAN+rVV10's value. RPBE, without dispersion, has the same sign as r²SCAN+rVV10.", "zero_point_term_to_add_eV": {"r²SCAN+rVV10": 0.08}}, {"quantity": "reaction energy", "definition": "The energy of the products apart less that of the reactants apart. It's negative where the step releases energy. The surface after was relaxed from this path's end, and may not be in its lowest form.", "eV": {"r²SCAN+rVV10": -2.27, "HSE06-D3(BJ)": -2.15, "rev-vdW-DF2": -2.12, "RPBE": -1.62, "ωB97M-V on a cluster": -2.23}, "agreement": "The slab's 3 methods with dispersion agree on the sign, and span 0.15 eV, or 7% of r²SCAN+rVV10's value. RPBE, without dispersion, has the same sign as r²SCAN+rVV10.", "zero_point_term_to_add_eV": {"r²SCAN+rVV10": 0.07}}, {"quantity": "reaction energy to the lowest product found", "definition": "The same equation's energy, to the lowest product of a separate search over sites and conformers, which a learned potential proposed and DFT relaxed. No path to that product was calculated. This case's series take this value. Its route or site, before it relaxed: at an OH on In, with the proton of a neighbour, an OH bonded to one Si, with the protons on and beside the graft free to move. In it O97 is bonded to H115 and Si73; O104 is bonded to Si81 and In110; O105 is bonded to H112 and Si82; O111 is bonded to H113 and In110; H112 is bonded to O105; H113 is bonded to O111; O114 is bonded to H116, Al117 and In110; H115 is bonded to O97; H116 is bonded to O114; Al117 is bonded to O114, O98, C126 and C122.", "eV": {"r²SCAN+rVV10": -3.17, "HSE06-D3(BJ)": -3.08, "rev-vdW-DF2": -2.96, "RPBE": -2.33}, "agreement": "The slab's 3 methods with dispersion agree on the sign, and span 0.21 eV, or 7% of r²SCAN+rVV10's value. RPBE, without dispersion, has the same sign as r²SCAN+rVV10."}, {"quantity": "reaction energy before anything leaves", "definition": "The energy of the path's end less that of the reactants apart.", "eV": {"r²SCAN+rVV10": -2.49, "HSE06-D3(BJ)": -2.35, "rev-vdW-DF2": -2.28, "RPBE": -1.54, "ωB97M-V on a cluster": -2.45}, "agreement": "The slab's 3 methods with dispersion agree on the sign, and span 0.21 eV, or 8% of r²SCAN+rVV10's value. RPBE, without dispersion, has the same sign as r²SCAN+rVV10.", "zero_point_term_to_add_eV": {"r²SCAN+rVV10": 0.09}}, {"quantity": "desorption energy of what leaves", "definition": "The energy of the products apart less that of the path's end. It includes the surface's relaxation afterwards, and no barrier to it was searched for.", "eV": {"r²SCAN+rVV10": 0.22, "HSE06-D3(BJ)": 0.2, "rev-vdW-DF2": 0.16, "RPBE": -0.09, "ωB97M-V on a cluster": 0.22}, "agreement": "The slab's 3 methods with dispersion agree on the sign, and span 0.06 eV, or 27% of r²SCAN+rVV10's value. RPBE, without dispersion, has the opposite sign to r²SCAN+rVV10.", "zero_point_term_to_add_eV": {"r²SCAN+rVV10": -0.02}}], "rate_constants": {"about": "log₁₀ of rates in s⁻¹ over one saddle at one site, by harmonic transition-state theory. Each takes its method's energies, and r²SCAN+rVV10's quantum vibrations of the atoms that the zero-point terms cover, with those under 50 cm⁻¹ raised to that. The spread is that of the methods with dispersion. It isn't the whole error, since tunnelling, other paths, anharmonic motion and the other atoms' entropy are left out. None is given where a barrier is too low for the theory, or from a molecule that the method binds by under 3kT. They haven't been checked against measurements, and aren't rates of growth or etching.", "tables": [{"of": "From intermediate 2 over saddle 2.", "rates": [{"celsius": 100, "log10_per_second": {"r²SCAN+rVV10": -11.3, "HSE06-D3(BJ)": -13.3, "rev-vdW-DF2": -11.7, "RPBE": -12.4, "ωB97M-V on a cluster": -13.8}, "spread_in_decades": 2.5}, {"celsius": 200, "log10_per_second": {"r²SCAN+rVV10": -6.3, "HSE06-D3(BJ)": -7.9, "rev-vdW-DF2": -6.7, "RPBE": -7.2, "ωB97M-V on a cluster": -8.3}, "spread_in_decades": 2.0}, {"celsius": 300, "log10_per_second": {"r²SCAN+rVV10": -3.1, "HSE06-D3(BJ)": -4.4, "rev-vdW-DF2": -3.4, "RPBE": -3.8, "ωB97M-V on a cluster": -4.7}, "spread_in_decades": 1.6}, {"celsius": 400, "log10_per_second": {"r²SCAN+rVV10": -0.8, "HSE06-D3(BJ)": -1.9, "rev-vdW-DF2": -1.0, "RPBE": -1.4, "ωB97M-V on a cluster": -2.2}, "spread_in_decades": 1.4}]}, {"of": "Backwards from intermediate 2 over saddle 1. In RPBE another saddle or minimum gives a larger rise, so there the step is probably slower.", "rates": [{"celsius": 100, "log10_per_second": {"r²SCAN+rVV10": -5.8, "HSE06-D3(BJ)": -6.1, "rev-vdW-DF2": -5.2, "RPBE": -1.8, "ωB97M-V on a cluster": -5.5}, "spread_in_decades": 0.9}, {"celsius": 200, "log10_per_second": {"r²SCAN+rVV10": -1.7, "HSE06-D3(BJ)": -1.9, "rev-vdW-DF2": -1.3, "RPBE": 1.4, "ωB97M-V on a cluster": -1.5}, "spread_in_decades": 0.6}, {"celsius": 300, "log10_per_second": {"r²SCAN+rVV10": 1.0, "HSE06-D3(BJ)": 0.8, "rev-vdW-DF2": 1.3, "RPBE": 3.5, "ωB97M-V on a cluster": 1.1}, "spread_in_decades": 0.5}, {"celsius": 400, "log10_per_second": {"r²SCAN+rVV10": 2.8, "HSE06-D3(BJ)": 2.7, "rev-vdW-DF2": 3.1, "RPBE": 5.0, "ωB97M-V on a cluster": 3.0}, "spread_in_decades": 0.4}]}]}, "notes": ["Where two minima follow each other on the path, the saddle between them wasn't located. They can differ in conformation or in bonding.", "In the search for the lowest product the protons around the graft could move. So its bridging O usually keeps an H, with a neighbouring group having lost one instead, and the graft can gain a further bond to the surface. The equation shows neither.", "HSE06-D3(BJ)'s exact exchange is on VASP's coarser grid (PRECFOCK = Fast). "], "states": {"about": "All of these are r²SCAN+rVV10's, unless a key names another method. An atom's number is its place in the cell, and a bonded neighbour is any atom within about 1.3 times the sum of the covalent radii, which at a saddle can be a mere contact. Energies count from the surface before the step, with any arriving gas far away. An imaginary wavenumber is from DFT's curvature along a direction that the optimiser's model gave, so its size is roughly a lower limit. Stiff vibrations are the harmonic ones above 1300 cm⁻¹, of the atoms around the reacting bonds alone. A slab's gap and edges are those of the whole thin slab at its k-points, surface states and underside included, so they aren't the material's own. Where a molecule has no bound empty level, its LUMO is a state of its box. The dipole is the whole cell's, and is positive where its positive end is on top. Bader's charges are from VASP's smooth valence density, in basins that critic2 found, and in tests lay up to 0.23 e from those of our DFT code (about 6% of Si's, and 10% of H's). ", "in_order": [{"state": "the surface before the step", "is": "a minimum", "lengths_Å": {"O111–H113": 0.96}, "stiff_vibrations_per_cm": [3817], "bonded_neighbours_Å": {"O111": "H113 0.96, In110 2.00", "H113": "O111 0.96"}, "bader_charges_e": {"O111": -1.26, "H113": 0.64}, "gap_eV": {"r²SCAN+rVV10": 5.02, "HSE06-D3(BJ)": 6.17}, "band_edges_from_the_vacuum_eV": {"r²SCAN+rVV10": {"highest_filled": -7.62, "lowest_empty": -2.6}, "HSE06-D3(BJ)": {"highest_filled": -8.52, "lowest_empty": -2.35}}, "dipole_e_Å": 0.24}, {"state": "the arriving gas", "is": "a molecule of AlC₃H₉", "lengths_Å": {"Al117–C118": 1.95}, "bonded_neighbours_Å": {"Al117": "C122 1.95, C118 1.95, C126 1.95", "C118": "H121 1.09, H120 1.10, H119 1.10, Al117 1.95"}, "bader_charges_e": {"Al117": 2.25, "C118": -0.64}, "homo_lumo_gap_eV": {"r²SCAN+rVV10": 5.73, "HSE06-D3(BJ)": 6.39}}, {"state": "the adsorbed complex", "is": "a minimum off the path, the lowest that was found with the gas whole, which may lie at another site", "energy_eV": -1.93, "lengths_Å": {"Al117–C118": 1.95, "Al117–O114": 1.81, "C122–In110": 2.28}, "bonded_neighbours_Å": {"In110": "O98 2.02, O111 2.04, O114 2.17, O104 2.43, C122 2.28", "O114": "H116 0.98, Al117 1.81, In110 2.17", "Al117": "O114 1.81, C126 1.95, C118 1.95, C122 2.26", "C118": "H121 1.10, H120 1.10, H119 1.10, Al117 1.95", "C122": "H124 1.09, H123 1.10, H125 1.10, Al117 2.26, In110 2.28"}, "bader_charges_e": {"In110": 1.85, "O114": -1.46, "Al117": 2.33, "C118": -0.57, "C122": -0.58, "sum over the atoms from the gas": 0.29}, "gap_eV": {"r²SCAN+rVV10": 4.34, "HSE06-D3(BJ)": 5.22}, "dipole_e_Å": 0.07, "other_bonds_since_the_reactants": "In110–C122 and O114–Al117 formed"}, {"state": "the path's start", "is": "a minimum", "energy_eV": -1.79, "lengths_Å": {"H113–C118": 3.87, "Al117–O111": 1.84, "O111–H113": 0.96, "Al117–C118": 2.21}, "other_bonds_since_the_reactants": "In110–C118 formed"}, {"state": "saddle 1", "is": "a saddle", "energy_eV": -1.72, "lengths_Å": {"H113–C118": 3.79, "Al117–O111": 1.76, "O111–H113": 0.97, "Al117–C118": 2.95}, "angles_deg": {"O111–H113–C118": 41, "Al117–C118–H113": 40, "H113–O111–Al117": 122, "C118–Al117–O111": 79}, "bonded_neighbours_Å": {"O111": "H113 0.97, Al117 1.76, In110 2.35", "H113": "O111 0.97", "Al117": "O111 1.76, C122 1.93, C126 1.94", "C118": "H119 1.09, H121 1.09, H120 1.10, In110 2.17"}, "bader_charges_e": {"O111": -1.48, "H113": 0.7, "Al117": 2.29, "C118": -0.4}, "gap_eV": {"r²SCAN+rVV10": 5.38, "HSE06-D3(BJ)": 6.24}, "dipole_e_Å": 0.93, "other_bonds_since_the_reactants": "In110–C118 formed"}, {"state": "intermediate 1", "is": "a minimum", "energy_eV": -3.16, "lengths_Å": {"H113–C118": 4.41, "Al117–O111": 1.81, "O111–H113": 0.98, "Al117–C118": 4.53}, "other_bonds_since_the_reactants": "O105–Al117 and In110–C118 formed, and O104–In110 parted"}, {"state": "intermediate 2", "is": "a minimum", "energy_eV": -3.16, "lengths_Å": {"H113–C118": 4.4, "Al117–O111": 1.81, "O111–H113": 0.98, "Al117–C118": 4.55}, "bonded_neighbours_Å": {"O111": "H113 0.98, Al117 1.81, In110 2.16", "H113": "O111 0.98", "Al117": "O111 1.81, O105 1.92, C126 1.94, C122 1.96", "C118": "H119 1.09, H121 1.09, H120 1.09, In110 2.13"}, "bader_charges_e": {"O111": -1.47, "H113": 0.7, "Al117": 2.36, "C118": -0.35}, "gap_eV": {"r²SCAN+rVV10": 4.83, "HSE06-D3(BJ)": 5.65}, "dipole_e_Å": 0.35, "other_bonds_since_the_reactants": "O105–Al117 and In110–C118 formed, and O104–In110 parted"}, {"state": "saddle 2", "is": "a saddle", "energy_eV": -1.28, "lengths_Å": {"H113–C118": 1.41, "Al117–O111": 1.77, "O111–H113": 1.26, "Al117–C118": 3.92}, "angles_deg": {"O111–H113–C118": 162, "Al117–C118–H113": 18, "H113–O111–Al117": 118, "C118–Al117–O111": 34}, "imaginary_wavenumber_per_cm": 1425, "bonded_neighbours_Å": {"O111": "Al117 1.77, In110 2.07", "H113": "In110 2.03", "Al117": "O111 1.77, O105 1.95, C126 1.95, C122 1.97", "C118": "H120 1.09, H119 1.10, H121 1.10, In110 2.43"}, "bader_charges_e": {"O111": -1.4, "H113": 0.44, "Al117": 2.37, "C118": -0.43}, "gap_eV": {"r²SCAN+rVV10": 3.72, "HSE06-D3(BJ)": 4.61}, "dipole_e_Å": -0.04, "other_bonds_since_the_reactants": "O105–Al117, In110–H113 and In110–C118 formed"}, {"state": "the path's end", "is": "a minimum", "energy_eV": -2.49, "lengths_Å": {"H113–C118": 1.09, "Al117–O111": 1.74, "O111–H113": 2.87, "Al117–C118": 4.53}, "bonded_neighbours_Å": {"O111": "Al117 1.74, In110 1.94", "H113": "C118 1.09", "Al117": "O111 1.74, O105 1.97, C126 1.95, C122 1.98", "C118": "H119 1.09, H120 1.09, H121 1.09, H113 1.09"}, "bader_charges_e": {"O111": -1.38, "H113": 0.02, "Al117": 2.37, "C118": -0.06}, "gap_eV": {"r²SCAN+rVV10": 3.54, "HSE06-D3(BJ)": 4.45}, "dipole_e_Å": -0.1, "other_bonds_since_the_reactants": "O105–Al117 formed"}, {"state": "the surface after the step", "is": "a minimum", "lengths_Å": {"Al117–O111": 1.74}, "bonded_neighbours_Å": {"O111": "Al117 1.74, In110 1.94", "Al117": "O111 1.74, O105 1.98, C126 1.95, C122 1.98"}, "bader_charges_e": {"O111": -1.38, "Al117": 2.37}, "gap_eV": {"r²SCAN+rVV10": 3.39, "HSE06-D3(BJ)": 4.28}, "band_edges_from_the_vacuum_eV": {"r²SCAN+rVV10": {"highest_filled": -6.08, "lowest_empty": -2.69}, "HSE06-D3(BJ)": {"highest_filled": -6.7, "lowest_empty": -2.41}}, "dipole_e_Å": -0.15, "other_bonds_since_the_reactants": "O105–Al117 formed"}, {"state": "the leaving gas", "is": "a molecule of CH₄", "lengths_Å": {"H113–C118": 1.09}, "bonded_neighbours_Å": {"H113": "C118 1.09", "C118": "H119 1.09, H120 1.09, H113 1.09, H121 1.09"}, "bader_charges_e": {"H113": 0.0, "C118": 0.0}, "homo_lumo_gap_eV": {"r²SCAN+rVV10": 9.68, "HSE06-D3(BJ)": 10.15}}]}, "structures": {"about": "Positions in Å of the reacting groups and the atoms that hold them, with the vacuum along +z. The slab is periodic in its plane, so two bonded atoms may be printed a cell apart. The minima and saddles are r²SCAN+rVV10's.", "the path's start": "O105 0.95 14.82 14.23; In110 2.74 11.20 15.27; O111 2.92 13.37 15.66; H113 3.76 13.78 15.43; Al117 2.47 13.14 17.43; C118 1.39 11.24 17.14; H119 0.39 11.57 16.84; H120 1.50 11.38 18.22; H121 1.38 10.14 17.08; C122 1.04 14.33 17.98; H123 0.21 14.34 17.27; H124 1.39 15.37 18.06; H125 0.63 14.07 18.96; C126 4.09 12.76 18.45; H127 3.87 12.50 19.49; H128 4.68 11.93 18.04; H129 4.77 13.62 18.49", "saddle 1": "O105 0.95 14.83 14.20; In110 2.61 11.09 15.47; O111 2.94 13.41 15.62; H113 3.81 13.49 15.20; Al117 2.65 14.00 17.26; C118 1.93 11.16 17.53; H119 1.02 11.76 17.64; H120 2.71 11.54 18.20; H121 1.70 10.15 17.87; C122 0.84 14.59 17.55; H123 0.12 14.05 16.94; H124 0.75 15.65 17.27; H125 0.53 14.51 18.60; C126 4.22 14.18 18.39; H127 3.98 14.02 19.45; H128 5.02 13.48 18.12; H129 4.64 15.19 18.31", "saddle 2": "O105 1.24 14.34 14.03; In110 2.65 11.21 15.29; O111 2.35 13.02 16.26; H113 1.76 12.09 16.89; Al117 1.45 14.51 15.96; C118 1.27 10.81 17.26; H119 0.52 11.34 17.86; H120 1.91 10.25 17.94; H121 0.69 10.10 16.66; C122 -0.43 14.29 16.53; H123 -0.86 13.37 16.10; H124 -1.05 15.14 16.21; H125 -0.56 14.20 17.61; C126 2.39 16.21 16.16; H127 2.52 16.47 17.22; H128 3.39 16.19 15.71; H129 1.85 17.04 15.70", "the path's end": "O105 1.20 14.32 14.03; In110 2.73 11.35 15.24; O111 2.49 13.01 16.21; H113 0.60 10.99 16.97; Al117 1.34 14.30 16.00; C118 0.27 9.97 16.77; H119 -0.79 9.90 17.01; H120 0.82 9.28 17.41; H121 0.39 9.70 15.72; C122 -0.53 13.78 16.41; H123 -0.87 12.97 15.74; H124 -1.21 14.63 16.31; H125 -0.68 13.40 17.43; C126 1.95 16.11 16.40; H127 2.01 16.30 17.48; H128 2.94 16.31 15.99; H129 1.27 16.88 16.00"}, "notes_on_the_results": {"doubts": ["The barrier counts from a well 1.23 eV below the whole adsorbed gas, in which a ligand has passed to the surface (In110–C118 formed). It isn't that of a direct exchange.", "The prepared hydroxide is metastable. "]}, "run_times": ["search for the lowest product with the learned potential PET-MAD and D3(BJ), 4 runs (121 to 129 atoms): 471 to 642 s each on 16 vCPUs (AMD EPYC, Intel Xeon).", "first guesses at the step's saddles with the learned potential PET-MAD and D3(BJ), 4 runs (121 to 129 atoms): 295 to 639 s each on 16 vCPUs (AMD EPYC, Intel Xeon).", "relaxations with a learned potential, and not DFT, 5 runs (116 to 129 atoms): 27 to 60 s each on one shared H100.", "checks of the proposed structures with the learned potential PET-MAD and D3(BJ), 5 runs (121 to 129 atoms): 50 to 382 s each on 8 vCPUs (AMD EPYC, Intel Xeon).", "search for the step's paths with the learned potential PET-MAD and D3(BJ) (129 atoms): 6,809 s on 16 vCPUs (AMD EPYC).", "searches for saddles and their ends with a learned potential, and not DFT, 3 runs (129 atoms): 44 to 229 s each on one shared H100.", "relaxations with the learned potential PET-MAD and D3(BJ) (124 atoms): 339 s on 16 vCPUs (AMD EPYC).", "single points of a molecule or a capped cluster in HSE06-D3(BJ), ωB97M-V, r²SCAN+rVV10, in a triple-zeta basis, in PySCF, 3 runs (5 to 19 atoms): 11 to 353 s each on 8 vCPUs (AMD EPYC).", "single points of a molecule or a capped cluster in HSE06-D3(BJ), ωB97M-V, r²SCAN+rVV10, in a triple-zeta basis, in PySCF, 6 runs (27 to 32 atoms): 204 to 294 s each on 16 vCPUs (AMD EPYC)."]}